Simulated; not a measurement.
{"formula": "Rb(H2SeO3)(HSeO3)", "space_group": "P2_12_12_1", "property": "the band gap in LAK, TASK, mTASK or HLE17, semilocal stand-ins for a hybrid", "method": {"name": "a meta-GGA made for gaps, starting from the crystal as relaxed in r²SCAN", "program": "VASP 6.6.1", "settings": {"functional": "HLE17"}, "run_in": "HLE17", "in_general": "Each meta-GGA is self-consistent on the ground state's structure and magnetic order, without spin–orbit coupling. Against measured gaps, our mean signed errors for s–p semiconductors and for insulators over 4.5 eV were: TASK +0.1 and −0.5 eV, mTASK +0.4 and +0.5, LAK −0.2 and −2.4, HLE17 −0.3 and −1.7, and r²SCAN −0.6 and −2.5. All were low for oxides with empty d shells, and TASK averaged −0.7 in oxides and fluorides. VASP gives the levels, and our own scripts find the band edges. Any check in GPAW calls Libxc through a wrapper of our own for LAK and HLE17, and makes some of its PAW files afresh.", "caveats": ["HLE17's authors scaled its exchange and correlation empirically, partly to match semiconductors' measured band gaps, and this crystal may have been among those used."]}, "structure": {"cell": {"a": 5.941, "b": 6.268, "c": 17.84}, "sites": [["Rb", "4a", 0.016, 0.0224, 0.3341], ["H", "4a", 0.0269, 0.2485, 0.7174], ["H", "4a", 0.1502, 0.0416, 0.1375], ["H", "4a", 0.2275, 0.7041, 0.5158], ["Se", "4a", 0.0215, 0.9171, 0.9945], ["Se", "4a", 0.0378, 0.4476, 0.8557], ["O", "4a", 0.0276, 0.4461, 0.4129], ["O", "4a", 0.055, 0.72, 0.8311], ["O", "4a", 0.1742, 0.3234, 0.7879], ["O", "4a", 0.2053, 0.5654, 0.5444], ["O", "4a", 0.2389, 0.9025, 0.6773], ["O", "4a", 0.2437, 0.0721, 0.9769]], "relaxed_in": "r²SCAN", "starting_structure": "a measured one from the Crystallography Open Database"}, "values": {"band_gap_in_HLE17_in_eV": 4.74, "excess_of_the_least_direct_gap_over_the_band_gap_in_HLE17_in_eV": 0.03}, "notes_on_the_results": {"notes": ["Band gap in HLE17, by VASP, on the structure that r²SCAN gave: 4.74 eV, indirect, from the zone-boundary point k = (0, 0.5, 0.5) to a point near k = (0.4, 0, 0). The least direct gap is 4.77 eV, at a point near k = (0, 0.43, 0). Here k is in the reciprocal axes of the conventional cell.", "Band gap in r²SCAN itself, by our DFT code in the ground state: 4.62 eV, indirect, from the zone-boundary point k = (0, 0.5, 0) to Γ."]}, "run_times": {"this_calculation": ["VASP, HLE17 ground state and band-edge search (48 atoms, 18 k-points): 35 min on 16 vCPUs (AMD EPYC)."]}}